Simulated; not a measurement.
{"series": "The ions of W(CO)3L (L neutral), in the gas", "what_changes": "the ligand L", "about": "These values are gathered from the members' own records, and the series may have further members that aren't given here. A pair of members is compared in the methods that have both. The methods disagree on it if two put it in opposite orders, each by more than any stated margin, and it's otherwise too close to tell if one is within that margin. Signs are counted likewise. A percentage is null where the mean size is within the margin. Agreement between methods doesn't show that they're right.", "quantities": [{"quantity": "the vertical ionisation energy, in eV", "methods_and_checks": ["Single points in PySCF, in a triple-zeta basis with diffuse functions (quadruple zeta for CCSD(T)), on ωB97X-D3(BJ) structures, with a shared spin–orbit shift and, unless the value is vertical, zero-point energy. A member may never have been made. The check that follows covers only the members that are marked as within it. On 24 measured vertical ionisation energies of transition metals' compounds (d⁰ and d¹⁰ halides and oxides, metallocenes and two carbonyls), ωB97M-V is off by a mean of 0.22 eV (2.3%), which passes the limit of 5% that was set beforehand, as do its trends."], "members": [{"member": "W(C6H6)(CO)3 (L = C6H6, benzene)", "ωB97M-V": 7.19, "PBE0-D3(BJ)": 7.43, "r²SCAN-D4": 7.51, "B2GP-PLYP-D3(BJ)": 7.55}, {"member": "W(CO)4 (L = CO, carbonyl)", "ωB97M-V": 8.03, "PBE0-D3(BJ)": 8.32, "r²SCAN-D4": 8.41, "B2GP-PLYP-D3(BJ)": 8.4, "CCSD(T)": 8.26}, {"member": "W(CO)3(N2) (L = N2, dinitrogen)", "ωB97M-V": 7.75, "PBE0-D3(BJ)": 8.11, "r²SCAN-D4": 8.2, "B2GP-PLYP-D3(BJ)": 8.15, "CCSD(T)": 8.0}, {"member": "W(CO)3(PH3) (L = PH3, phosphine)", "ωB97M-V": 7.45, "PBE0-D3(BJ)": 7.7, "r²SCAN-D4": 7.74, "B2GP-PLYP-D3(BJ)": 7.79, "CCSD(T)": 7.7}, {"member": "W(CO)3(NH3) (L = NH3, ammine)", "ωB97M-V": 7.13, "PBE0-D3(BJ)": 7.35, "r²SCAN-D4": 7.37, "B2GP-PLYP-D3(BJ)": 7.49, "CCSD(T)": 7.4}], "agreement": {"margin": 0.05, "all methods": {"on_each_member's_sign": {"agree": 5, "disagree": 0}, "on_each_pair's_order": {"agree": 10, "disagree": 0}}, "PBE0-D3(BJ) against ωB97M-V": {"on_each_member's_sign": {"agree": 5, "disagree": 0}, "on_each_pair's_order": {"agree": 10, "disagree": 0}, "mean_difference": 0.272, "mean_absolute_difference_as_percent_of_the_mean_size": 3.6, "mean_absolute_difference_in_changes_between_members_as_percent_of_their_mean_size": 14.0}, "r²SCAN-D4 against ωB97M-V": {"on_each_member's_sign": {"agree": 5, "disagree": 0}, "on_each_pair's_order": {"agree": 10, "disagree": 0}, "mean_difference": 0.336, "mean_absolute_difference_as_percent_of_the_mean_size": 4.5, "mean_absolute_difference_in_changes_between_members_as_percent_of_their_mean_size": 21.6}, "B2GP-PLYP-D3(BJ) against ωB97M-V": {"on_each_member's_sign": {"agree": 5, "disagree": 0}, "on_each_pair's_order": {"agree": 10, "disagree": 0}, "mean_difference": 0.366, "mean_absolute_difference_as_percent_of_the_mean_size": 4.9, "mean_absolute_difference_in_changes_between_members_as_percent_of_their_mean_size": 5.5}, "CCSD(T) against ωB97M-V": {"on_each_member's_sign": {"agree": 4, "disagree": 0}, "on_each_pair's_order": {"agree": 6, "disagree": 0}, "mean_difference": 0.25, "mean_absolute_difference_as_percent_of_the_mean_size": 3.3, "mean_absolute_difference_in_changes_between_members_as_percent_of_their_mean_size": 4.0}}}, {"quantity": "the adiabatic ionisation energy, in eV", "methods_and_checks": ["Single points in PySCF, in a triple-zeta basis with diffuse functions (quadruple zeta for CCSD(T)), on ωB97X-D3(BJ) structures, with a shared spin–orbit shift and, unless the value is vertical, zero-point energy. A member may never have been made. Each ion has the lowest form that any start reached. Other isomers weren't searched for, and may lie lower. The check that follows covers only the members that are marked as within it. On 23 measured adiabatic ionisation energies of transition metals' compounds (small oxides, carbonyls, Cp compounds and three monofluorides), ωB97M-V is off by a mean of 0.22 eV (2.9%), which passes the limit of 5% that was set beforehand, as do its trends."], "members": [{"member": "W(C6H6)(CO)3 (L = C6H6, benzene)", "ωB97M-V": 7.03, "PBE0-D3(BJ)": 7.31, "r²SCAN-D4": 7.41, "B2GP-PLYP-D3(BJ)": 7.43}, {"member": "W(CO)4 (L = CO, carbonyl)", "ωB97M-V": 7.83, "PBE0-D3(BJ)": 8.23, "r²SCAN-D4": 8.36, "B2GP-PLYP-D3(BJ)": 8.31, "CCSD(T)": 8.14}, {"member": "W(CO)3(N2) (L = N2, dinitrogen)", "ωB97M-V": 7.61, "PBE0-D3(BJ)": 8.05, "r²SCAN-D4": 8.22, "B2GP-PLYP-D3(BJ)": 8.11, "CCSD(T)": 7.92}, {"member": "W(CO)3(PH3) (L = PH3, phosphine)", "ωB97M-V": 7.23, "PBE0-D3(BJ)": 7.56, "r²SCAN-D4": 7.67, "B2GP-PLYP-D3(BJ)": 7.66, "CCSD(T)": 7.53}, {"member": "W(CO)3(NH3) (L = NH3, ammine)", "ωB97M-V": 6.93, "PBE0-D3(BJ)": 7.26, "r²SCAN-D4": 7.35, "B2GP-PLYP-D3(BJ)": 7.38, "CCSD(T)": 7.27}], "agreement": {"margin": 0.05, "all methods": {"on_each_member's_sign": {"agree": 5, "disagree": 0}, "on_each_pair's_order": {"agree": 9, "disagree": 0, "too_close_to_tell": 1}}, "PBE0-D3(BJ) against ωB97M-V": {"on_each_member's_sign": {"agree": 5, "disagree": 0}, "on_each_pair's_order": {"agree": 9, "disagree": 0, "too_close_to_tell": 1}, "mean_difference": 0.356, "mean_absolute_difference_as_percent_of_the_mean_size": 4.9, "mean_absolute_difference_in_changes_between_members_as_percent_of_their_mean_size": 16.4}, "r²SCAN-D4 against ωB97M-V": {"on_each_member's_sign": {"agree": 5, "disagree": 0}, "on_each_pair's_order": {"agree": 10, "disagree": 0}, "mean_difference": 0.476, "mean_absolute_difference_as_percent_of_the_mean_size": 6.5, "mean_absolute_difference_in_changes_between_members_as_percent_of_their_mean_size": 23.9}, "B2GP-PLYP-D3(BJ) against ωB97M-V": {"on_each_member's_sign": {"agree": 5, "disagree": 0}, "on_each_pair's_order": {"agree": 9, "disagree": 0, "too_close_to_tell": 1}, "mean_difference": 0.452, "mean_absolute_difference_as_percent_of_the_mean_size": 6.2, "mean_absolute_difference_in_changes_between_members_as_percent_of_their_mean_size": 10.5}, "CCSD(T) against ωB97M-V": {"on_each_member's_sign": {"agree": 4, "disagree": 0}, "on_each_pair's_order": {"agree": 6, "disagree": 0}, "mean_difference": 0.315, "mean_absolute_difference_as_percent_of_the_mean_size": 4.3, "mean_absolute_difference_in_changes_between_members_as_percent_of_their_mean_size": 3.9}}}, {"quantity": "the adiabatic electron affinity, in eV", "methods_and_checks": ["Single points in PySCF, in a triple-zeta basis with diffuse functions (quadruple zeta for CCSD(T)), on ωB97X-D3(BJ) structures, with a shared spin–orbit shift and, unless the value is vertical, zero-point energy. A member may never have been made. Each ion has the lowest form that any start reached. Other isomers weren't searched for, and may lie lower. The check that follows covers only the members that are marked as within it. On 36 measured adiabatic electron affinities of transition metals' compounds (mostly oxides and carbonyls, with only two halides), ωB97M-V is off by a mean of 0.20 eV (9.8%), which passes the limit of 12% that was set beforehand, as do its trends."], "members": [{"member": "W(C6H6)(CO)3 (L = C6H6, benzene)", "ωB97M-V": 0.28, "PBE0-D3(BJ)": 0.47, "r²SCAN-D4": 0.62, "B2GP-PLYP-D3(BJ)": 0.37}, {"member": "W(CO)4 (L = CO, carbonyl)", "note": "It's within the check.", "ωB97M-V": 1.85, "PBE0-D3(BJ)": 2.03, "r²SCAN-D4": 2.16, "B2GP-PLYP-D3(BJ)": 1.98, "CCSD(T)": 1.97}, {"member": "W(CO)3(N2) (L = N2, dinitrogen)", "ωB97M-V": 1.7, "PBE0-D3(BJ)": 1.88, "r²SCAN-D4": 1.99, "B2GP-PLYP-D3(BJ)": 1.71, "CCSD(T)": 1.72}, {"member": "W(CO)3(PH3) (L = PH3, phosphine)", "ωB97M-V": 1.41, "PBE0-D3(BJ)": 1.56, "r²SCAN-D4": 1.66, "B2GP-PLYP-D3(BJ)": 1.54, "CCSD(T)": 1.56}, {"member": "W(CO)3(NH3) (L = NH3, ammine)", "ωB97M-V": 0.86, "PBE0-D3(BJ)": 1.05, "r²SCAN-D4": 1.11, "B2GP-PLYP-D3(BJ)": 1.05, "CCSD(T)": 1.04}], "agreement": {"margin": 0.05, "all methods": {"on_each_member's_sign": {"agree": 5, "disagree": 0}, "on_each_pair's_order": {"agree": 10, "disagree": 0}}, "PBE0-D3(BJ) against ωB97M-V": {"on_each_member's_sign": {"agree": 5, "disagree": 0}, "on_each_pair's_order": {"agree": 10, "disagree": 0}, "mean_difference": 0.178, "mean_absolute_difference_as_percent_of_the_mean_size": 14.6, "mean_absolute_difference_in_changes_between_members_as_percent_of_their_mean_size": 2.3}, "r²SCAN-D4 against ωB97M-V": {"on_each_member's_sign": {"agree": 5, "disagree": 0}, "on_each_pair's_order": {"agree": 10, "disagree": 0}, "mean_difference": 0.288, "mean_absolute_difference_as_percent_of_the_mean_size": 23.6, "mean_absolute_difference_in_changes_between_members_as_percent_of_their_mean_size": 6.0}, "B2GP-PLYP-D3(BJ) against ωB97M-V": {"on_each_member's_sign": {"agree": 5, "disagree": 0}, "on_each_pair's_order": {"agree": 10, "disagree": 0}, "mean_difference": 0.11, "mean_absolute_difference_as_percent_of_the_mean_size": 9.0, "mean_absolute_difference_in_changes_between_members_as_percent_of_their_mean_size": 10.1}, "CCSD(T) against ωB97M-V": {"on_each_member's_sign": {"agree": 4, "disagree": 0}, "on_each_pair's_order": {"agree": 6, "disagree": 0}, "mean_difference": 0.118, "mean_absolute_difference_as_percent_of_the_mean_size": 8.1, "mean_absolute_difference_in_changes_between_members_as_percent_of_their_mean_size": 15.6}}}, {"quantity": "the peak of the total cross section for ionisation by electrons, in Å²", "methods_and_checks": ["The binary-encounter-Bethe (BEB) model, on PySCF's Hartree–Fock orbitals with its threshold moved to DFT's ionisation energy, or on G₀W₀'s levels from ωB97X-D3(BJ). Both have core potentials beyond Ne. On 1 measured peak cross section of a transition metal's compound, BEB on Hartree–Fock's levels is off by 0.30 Å² (2.0%), but that is too few to judge."], "members": [{"member": "W(C6H6)(CO)3 (L = C6H6, benzene)", "BEB on Hartree–Fock's levels": 25.8, "BEB on G₀W₀'s levels": 30.0}, {"member": "W(CO)4 (L = CO, carbonyl)", "BEB on Hartree–Fock's levels": 16.3, "BEB on G₀W₀'s levels": 18.8}, {"member": "W(CO)3(N2) (L = N2, dinitrogen)", "BEB on Hartree–Fock's levels": 16.5, "BEB on G₀W₀'s levels": 19.1}, {"member": "W(CO)3(PH3) (L = PH3, phosphine)", "BEB on Hartree–Fock's levels": 18.6, "BEB on G₀W₀'s levels": 21.6}, {"member": "W(CO)3(NH3) (L = NH3, ammine)", "BEB on Hartree–Fock's levels": 18.0, "BEB on G₀W₀'s levels": 20.6}], "agreement": {"BEB on G₀W₀'s levels against BEB on Hartree–Fock's levels": {"on_each_member's_sign": {"agree": 5, "disagree": 0}, "on_each_pair's_order": {"agree": 10, "disagree": 0}, "mean_difference": 2.98, "mean_absolute_difference_as_percent_of_the_mean_size": 15.7, "mean_absolute_difference_in_changes_between_members_as_percent_of_their_mean_size": 18.0}}}, {"quantity": "the mean static electronic polarisability, in Å³", "methods_and_checks": ["ωB97M-V without its VV10 term, in PySCF, with all electrons in x2c-TZVPPall and diffuse functions. The polarisability is the electronic part alone, from the dipole in small static fields. The check that follows covers only the members that are marked as within it. On 16 measured polarisabilities (of hydrides, halides, three metallocenes and OsO4), ωB97M-V is off by a mean of 0.31 Å³ (3.6%), which passes the limit of 6% that was set beforehand, as do its trends."], "members": [{"member": "W(C6H6)(CO)3 (L = C6H6, benzene)", "ωB97M-V": 23.0}, {"member": "W(CO)4 (L = CO, carbonyl)", "ωB97M-V": 16.7}, {"member": "W(CO)3(N2) (L = N2, dinitrogen)", "ωB97M-V": 17.1}, {"member": "W(CO)3(PH3) (L = PH3, phosphine)", "ωB97M-V": 18.7}, {"member": "W(CO)3(NH3) (L = NH3, ammine)", "ωB97M-V": 16.1}]}]}